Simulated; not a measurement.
{"formula": "Ba6BiAs2P", "space_group": "P2_1/c", "property": "orbital make-up of the electronic states", "method": {"name": "r²SCAN+rVV10, with Löwdin's projections of the states", "program": "our DFT code", "known_error": "In our tests on 61 crystals, our DFT code and VASP agreed within 0.05 eV on a centre and 1 point on a share nine times in ten, but another choice of orbitals often changes a share by 10 to 60% of itself, and typically moves a centre by 0.1 eV, or by 0.3 for an early metal's d and 0.7 for a metal's p."}, "notes": ["Our DFT code projects the states on free atoms' orbitals, made orthogonal by Löwdin's method, and our own script averages over energy, so counts and shares are approximate.", "A shell's centre is the mean energy of the middle 80% of its filled states, over all its element's atoms, and its marks are the means around their 10% and 90% points. Its count includes its share of the bonds, so a formally empty shell has one too.", "Energies are from the valence-band top, and states are counted down to −17 eV. A shell may have gaps between its marks, so its centre is a mean and needn't be a level. Weight in a distant band can pull a mark far out, and the centre too.", "The shares of the highest filled and the lowest empty state are means over any states that are degenerate with them. Those within 0.3 eV can differ, since a flatter band nearby can outweigh that state.", "The empty d shell of Ba is projected on for the shares, and not for the counts.", "The d shell of Ba is wide enough to take in part of the neighbours' states, so its weight in the filled states can be too high.", "These states are calculated without spin–orbit coupling, which would split Ba 5p and Bi 6p.", "The remaining notes are on the crystal's structure and ground state.", "Without spin–orbit coupling, the gap in r²SCAN+rVV10 of a compound of Pb, Bi or Po can be far wider than the real one, as it is in PbTe and Bi₂Te₃.", "With spin–orbit coupling a gap in r²SCAN+rVV10 is usually too narrow, so it needn't be nearer the real one than the gap without."], "caution": "Some of these results are doubtful; see the notes after them.", "values": {"filled_shells": {"Ba 5p": {"electrons_per_atom": 6.0, "centre_eV": -13.23, "lower_mark_eV": -13.6, "upper_mark_eV": -12.9}, "Bi 6s": {"electrons_per_atom": 1.8, "centre_eV": -9.15, "lower_mark_eV": -10.1, "upper_mark_eV": -9.0}, "Bi 6p": {"electrons_per_atom": 4.9, "centre_eV": -0.61, "lower_mark_eV": -1.6, "upper_mark_eV": -0.1}, "As 4s": {"electrons_per_atom": 1.8, "centre_eV": -8.69, "lower_mark_eV": -9.4, "upper_mark_eV": -8.6}, "As 4p": {"electrons_per_atom": 4.9, "centre_eV": -0.71, "lower_mark_eV": -1.4, "upper_mark_eV": -0.3}, "P 3p": {"electrons_per_atom": 5.0, "centre_eV": -0.95, "lower_mark_eV": -1.7, "upper_mark_eV": -0.4}}, "shares_within_0.3_eV_of_the_valence_band_top_percent": {"Bi 6p": 34, "As 4p": 29, "Ba 5d": 23, "P 3p": 8, "the rest": 5}, "shares_within_0.3_eV_of_the_conduction_band_bottom_percent": {"Ba 5d": 32, "As 4s": 6, "As 4p": 5, "Bi 6s": 3, "Bi 6p": 2, "P 3p": 1, "the rest": 51}, "shares_of_the_highest_filled_state_percent": {"Bi 6p": 40, "P 3p": 33, "Ba 5d": 12, "As 4p": 6, "the rest": 8}, "shares_of_the_lowest_empty_state_percent": {"Ba 5d": 24, "As 4s": 8, "Bi 6s": 4, "As 4p": 3, "the rest": 61}}, "structure": {"cell": {"a": 8.336, "b": 8.819, "c": 14.02, "beta": 123.67}, "sites": [["Ba", "4e", 0.1339, 0.16, 0.4561], ["Ba", "4e", 0.2081, 0.7064, 0.3882], ["Ba", "4e", 0.4226, 0.109, 0.2631], ["Bi", "2a", 0, 0, 0], ["As", "4e", 0.2077, 0.0631, 0.7232], ["P", "2d", 0.5, 0, 0.5]], "relaxed_in": "r²SCAN+rVV10", "starting_structure": "a calculated one from the Alexandria database"}, "ground_state": {"method": "r²SCAN+rVV10", "program": "our DFT code", "energy_above_hull_meV_per_atom": 106, "magnetic_order": "none"}, "notes_on_the_results": {"notes": ["The highest energy at which Ba 5p holds most of the states is −12.90 eV, and the next band begins 3.60 eV above that.", "The rest of the states lies in shells that aren't named, such as most elements' outer s, or in no orbital, as between the atoms. At the conduction-band bottom it is so large that the named shells are a poor description. Most metals' empty p shells aren't projected on, so their neighbours' counts and shares take in part of that weight."]}, "run_times": {"this_property": ["Our DFT code, r²SCAN+rVV10 single point with density of states, 2 runs (20 atoms, 48 k-points, 245-point k-mesh for the density of states): 1.8 to 2.1 min each on 16 vCPUs (AMD EPYC).", "Of these, the runs added for the analysis of the shells (methods run: r²SCAN+rVV10) used 28 vCPU-minutes.", "Of these, the runs added for the analysis of the band edges (methods run: r²SCAN+rVV10) used 34 vCPU-minutes.", "A calculation may also rest on runs that weren't added for it."]}}